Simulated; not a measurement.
{"formula": "SrCeP2", "space_group": "R-3m", "property": "band gap", "method": {"name": "HSE06, without phonons or spin–orbit coupling, but for the values that name the coupling", "program": "dft", "known_error": "In our three tests on gaps that end in an empty f level, HSE06 without spin–orbit coupling lay 0 to 1.1 eV above the measured optical gap."}, "notes": ["Coordinates of k are in the reciprocal axes of the conventional cell.", "The remaining notes are on the crystal's structure and ground state.", "r²SCAN leaves the 4f electron of trivalent Ce at the Fermi level, which can make an insulator a metal. A partly filled 4f shell has several states in r²SCAN, and a calculation can end in one that is up to 0.1 eV per atom above the lowest."], "caution": "The crystal's structure or ground state is in some doubt; see the notes after the results.", "values": {"band_gap_eV": 1.19, "gap_type": "indirect", "valence_top_at": "Γ", "conduction_bottom_at": "zone-boundary point k = (0, 0.5, 1)", "least_direct_gap_eV": 1.45, "least_direct_gap_at": "zone-boundary point k = (0, 0.5, 1)", "band_gap_with_spin_orbit_eV": 1.12}, "structure": {"cell": {"a": 4.206, "c": 20.731}, "sites": [["Sr", "3a", 0, 0, 0], ["Ce", "3b", 0, 0, 0.5], ["P", "6c", 0, 0, 0.2394]], "relaxed_in": "r²SCAN+rVV10", "starting_structure": "a calculated one from the Alexandria database"}, "ground_state": {"method": "r²SCAN+rVV10", "program": "dft", "energy_above_hull_meV_per_atom": 0, "band_gap_eV": 0.85, "magnetic_order": "none"}, "notes_on_the_results": {"notes": ["The gap with spin–orbit coupling is HSE06's, less the 0.07 eV that the coupling takes from the gap in r²SCAN on this structure.", "The remaining notes are on the crystal's structure and ground state.", "Its Ce comes out tetravalent, with no moment, which is doubtful in a compound without N, O, F or Cl: in our tests Ce was trivalent in all 30 such compounds that had a gap and a measured structure, though most of their formulas ask for that. So the real crystal, if it exists, may have moments on Ce, and then a narrower gap or none, whatever the method's usual error."]}, "run_times": {"this_property": ["HSE06 single point with band energies (4 atoms, 196 k-points, bands at 4 k-points): 45 s on 16 vCPUs (AMD EPYC).", "r²SCAN single point, 2 runs (4 atoms): 5 s (108 k-points) and 7 s (392 k-points) on 4 vCPUs (Intel Xeon).", "r²SCAN single point with band energies, 2 runs (4 atoms, 242 k-points): 7 s (bands at 18 k-points) and 10 s (bands at 150 k-points) on 4 vCPUs.", "r²SCAN+SOC single point with band energies (4 atoms, 196 k-points, with a search for the band edges over many further k-points): 7 s on 16 vCPUs (AMD EPYC).", "Together these used 16 vCPU-minutes.", "Of these, the runs added for a study of the band edges with spin–orbit coupling (methods run: r²SCAN, r²SCAN+SOC) used 3.8 vCPU-minutes.", "A calculation may also rest on runs that weren't added for it."]}}